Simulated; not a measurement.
{"formula": "RbAg2PSeS3", "space_group": "Cm", "property": "effective masses", "method": {"name": "r²SCAN without spin–orbit coupling or phonons, as the bare bands' conductivity masses, averaged over each edge's carriers at 300 K", "program": "The DFT code and BoltzTraP2 26.3.1", "known_error": "In our tests against HSE06 with spin–orbit coupling, r²SCAN's mean masses were 8% off for the electrons of 12 semiconductors and 13% off for the holes of nine, which were mostly too light."}, "notes": ["A carrier's mass is the harmonic mean over directions.", "The distance to the next band is the least at one k-point, among the states within 0.1 eV of the edge.", "Coordinates of k are in the reciprocal axes of the conventional cell.", "The remaining notes are on the crystal's structure and ground state.", "r²SCAN puts Cu's and Ag's filled d levels too high, so such a compound's gap is typically 0.6 to 1.1 eV too narrow, and can close."], "structure": {"cell": {"a": 8.478, "b": 9.489, "c": 6.314, "beta": 130.4}, "sites": [["Rb", "2a", 0, 0, 0], ["Ag", "4b", 0.0136, 0.2546, 0.5354], ["P", "2a", 0.5256, 0, 0.0423], ["Se", "2a", 0.1959, 0, 0.652], ["S", "2a", 0.5432, 0, 0.3828], ["S", "4b", 0.1619, 0.3211, 0.0434]], "relaxed_in": "r²SCAN", "starting_structure": "a calculated one from the Open Quantum Materials Database"}, "values": {"electron_mass_mₑ": 0.25, "electron_masses_by_direction_mₑ": {"at 17° from the normal to the ab plane": 0.22, "along b": 0.23, "at 17° from a": 0.32}, "electron_density_of_states_mass_mₑ": 0.25, "effective_density_of_conduction_states_at_300_K_per_cm3": 3e+18, "conduction_bottom_at": "Γ", "distance_to_the_next_conduction_band_eV": 1.79, "hole_mass_mₑ": 0.63, "hole_masses_by_direction_mₑ": {"at 4° from the normal to the bc plane": 0.55, "along b": 0.62, "at 4° from c": 0.75}, "hole_density_of_states_mass_mₑ": 0.61, "effective_density_of_valence_states_at_300_K_per_cm3": 1.2e+19, "valence_top_at": "zone-boundary point k = (1, 0, −0.5)", "distance_to_the_next_valence_band_eV": 0.8}, "ground_state": {"method": "r²SCAN", "program": "dft", "energy_above_hull_meV_per_atom": 6, "magnetic_order": "none"}, "run_times": {"this_property": ["r²SCAN single point with band energies (8 atoms, 60 k-points, bands at 88 k-points): 13 s on 4 vCPUs (AMD EPYC).", "r²SCAN single point with band energies, 4 runs (8 atoms, 60 k-points): from 17 s (bands at 320 k-points) to 22 s (bands at 255 k-points) on 16 vCPUs, summing to 79 s.", "BoltzTraP2, band interpolation and Boltzmann transport (8 atoms, 2 bands, 604 irreducible k-points): 5 s on 4 vCPUs (AMD EPYC).", "Together these used 22 vCPU-minutes."]}}